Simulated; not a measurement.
{"formula": "BaVSeS2", "space_group": "Amm2", "property": "electric field gradients and quadrupole couplings", "method": {"name": "r²SCAN", "program": "dft", "known_error": "In our tests on 74 crystals, none a known magnet or with a U, 83 quadrupole couplings lay typically 10% from the measured ones, but small ones can be far off, and in four salts with nearly degenerate d orbitals Fe's Mössbauer splittings were mostly 1.6 to 3 times too large."}, "notes": ["The gradients are for atoms at rest. Vzz is the tensor's principal value of largest size. A coupling is the size of eQVzz/h, for the isotope's tabulated quadrupole moment Q (Stone, IAEA, INDC(NDS)-0833, 2021). A site's number counts its element's sites in the structure's order.", "The gradients are those of the magnetic state, whose order, uneven filling of the orbitals or slight distortion can give a site a gradient or an asymmetry that the structure's symmetry forbids. Where it makes a site's atoms differ, the largest is given. An NQR line leaves out the hyperfine field of that order, which would split it.", "The remaining notes are on the crystal's structure and ground state.", "Without a U, r²SCAN can turn an insulating sulfide or selenide with moments into a metal, as r²SCAN did GaV₄S₈ in our tests, though most such metals had no gap in HSE06 either.", "r²SCAN can give a metal moments that are too large, or that the real one lacks, and can choose the wrong order."], "structure": {"cell": {"a": 5.875, "b": 6.757, "c": 11.827}, "sites": [["Ba", "2a", 0, 0, 0], ["Ba", "2b", 0.5, 0, 0.3307], ["V", "4c", 0.2562, 0, 0.6569], ["Se", "4d", 0, 0.2453, 0.2523], ["S", "2a", 0, 0, 0.5066], ["S", "2b", 0.5, 0, 0.8187], ["S", "4e", 0.5, 0.2432, 0.5788]], "relaxed_in": "r²SCAN", "starting_structure": "a calculated one from the Materials Project"}, "values": {"sites": {"Ba1": {"Vzz_1e21_V_per_m2": 7.28, "asymmetry": 0.3, "isotope": "137Ba", "quadrupole_coupling_size_MHz": 41.5, "highest_NQR_line_MHz": 21.1}, "Ba2": {"Vzz_1e21_V_per_m2": 4.56, "asymmetry": 0.45, "isotope": "137Ba", "quadrupole_coupling_size_MHz": 26.0, "highest_NQR_line_MHz": 13.4}, "V": {"Vzz_1e21_V_per_m2": -1.05, "asymmetry": 0.72, "Vzz_axis": "at 12° to its shortest bond (to S)", "isotope": "51V", "quadrupole_coupling_size_MHz": 1.31, "highest_NQR_line_MHz": 0.266}, "Se": {"Vzz_1e21_V_per_m2": -9.93, "asymmetry": 0.72}, "S1": {"Vzz_1e21_V_per_m2": -0.72, "asymmetry": 0.1, "isotope": "33S", "quadrupole_coupling_size_MHz": 1.21, "highest_NQR_line_MHz": 0.604}, "S2": {"Vzz_1e21_V_per_m2": -2.81, "asymmetry": 0.65, "isotope": "33S", "quadrupole_coupling_size_MHz": 4.72, "highest_NQR_line_MHz": 2.52}, "S3": {"Vzz_1e21_V_per_m2": -3.18, "asymmetry": 0.04, "isotope": "33S", "quadrupole_coupling_size_MHz": 5.33, "highest_NQR_line_MHz": 2.67}}}, "ground_state": {"method": "r²SCAN", "program": "dft", "energy_above_hull_meV_per_atom": 54, "magnetic_order": "ferromagnetic"}, "notes_on_the_results": {"notes": ["By Löwdin's projections, V's d orbitals hold 3.69 electrons, and dxy + dx²−y² − (dxz + dyz)/2 − dz² is +0.06, with z along the axis of Vzz. These counts move charge from anions to cations, so they compare only between sites with like neighbours, and to about 0.03 electron. A positive imbalance makes Vzz more positive, but uneven p orbitals, which aren't counted, often outweigh it.", "At Ba1, Ba2, Se, S1, S2 and S3, a coarser mesh of k-points may change the gradient by up to a quarter, or by 0.04 × 10²¹ V/m² where it is small."]}, "run_times": {"this_property": ["r²SCAN single point with electric field gradients, 2 runs (10 atoms, spin-polarised): 63 s (768 k-points) and 1.9 min (1,728 k-points) on 16 vCPUs (AMD EPYC).", "r²SCAN single point (10 atoms, 512 k-points, spin-polarised): 51 s on 16 vCPUs (AMD EPYC).", "Together these used 60 vCPU-minutes."]}}